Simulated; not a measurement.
{"material": "amorphous SiO₂/largely crystalline HfO₂ with an oxide layer of 75% Ce and 25% Gd", "family": "dipole layers between amorphous silica and largely crystalline hafnia", "design": {"dopant": "Ce", "codopant": "Gd", "share": 25}, "added_cations_1e14_per_cm2": {"Ce": 5.44, "Gd": 1.81}, "method": "Learned potentials made this structure. NEP89 quenched the two films, and PET-MAD relaxed them, and then, with every mass set to 25 u, melted the middle of the stack at 5000 K, held it at 3200 K for 4.5 ps, cooled it to 1400 K in 9 ps and then to 100 K, and relaxed it. r²SCAN in VASP at 420 eV (PAW, Γ point, dipole correction) then relaxed it for up to 12 steps, towards 0.12 eV/Å. Atoms tagged 0 stayed where the potentials put them, and those tagged 2 moved as one body. A threshold shift is the vacuum step of a blank, which is the same stack with a layer of HfO₂, less this stack's. The learned potential is poor for open 4f shells, so it melted Y in place of Gd, and only the DFT relaxation tells the two apart. There Gd is trivalent, with its 4f electrons held in the core, so their levels are left out of the gap. Our DFT code has no PAW file of Eu, Gd or Yb with 4f in the core, so VASP calculated these cells. The undoped ones are our DFT code's.", "check_against_measurements": "This method missed its check: for six elements, differences between mean shifts were 0.32 V off, where 0.25 was allowed and predicting no change gives 0.44. That supports a large change's direction, and not its size. The other quantities are unchecked. No measured shift was compared for Ce. Measured with Gd alone, in other stacks: about −0.35 V from a cap of unknown dose, though +0.11 V without the gate's silicon overlayer (Caraveo-Frescas et al., Applied Physics Letters, 2012).", "limits": "There is no silicon channel, gate metal or fixed charge, and the layer was put at the interface by hand. The potentials have no explicit long-range electrostatics. PET-MAD's energies favour large dipoles more than r²SCAN's do, so it probably exaggerates differences between layers. The slab's free faces can set its gap. The melt's height is fixed by an assumed volume for each oxide, which the added thickness mostly repeats.", "note": "This is one small glass. Its step scatters from glass to glass by 0.6 to 1.2 V, depending on the layer, so only the mean of many is a prediction. A state's shares are of its weight inside VASP's PAW spheres, and another division would give other shares.", "zero_of_the_shifts": "The blank only adds HfO₂ to HfO₂, which should shift nothing, yet its vacuum step lies 0.26 ± 0.05 V from that of the stack with no layer, for an unknown cause. So the zero of these shifts is unsure by about that much, and those from the blank were mostly more negative than the measured ones.", "threshold_shift_of_all_cells_V": {"mean": -0.508, "standard_error": 0.065, "cells": 121, "mean_from_the_stack_with_no_layer": -0.233}, "r2SCAN": {"vacuum_step_hafnia_less_silica_eV": -1.679, "slab_gap_eV": 1.292, "highest_filled_state_shares": {"O": 0.56, "Si": 0.0, "Hf": 0.0, "Ce": 0.44, "Gd": 0.0}, "lowest_empty_state_shares": {"O": 0.01, "Si": 0.0, "Hf": 0.0, "Ce": 0.99, "Gd": 0.0}, "threshold_shift_V": -0.707, "largest_force_left_eV_per_angstrom": 0.521, "dopants": {"Ce": {"effective_coordination_number": 4.37, "oxygen_bond_angstrom": 2.163, "share_of_its_oxygens_on_Si": 0.44, "share_of_its_oxygens_on_Hf": 0.48}, "Gd": {"effective_coordination_number": 5.28, "oxygen_bond_angstrom": 2.305, "share_of_its_oxygens_on_Si": 0.55, "share_of_its_oxygens_on_Hf": 0.64}}, "Si_O_Si_bridges": 40, "oxygens_on_one_Si": 16, "O_O_bonds": 0}, "structure_from_the_learned_potentials": {"cell_angstrom": [10.5, 10.5, 30.0], "elements": "O Si Si Si O O O Si O O O Si Si O Si O Si Si Si O Si O O Si O O O Si Si O O O O O Si O O Si O O Si O O O O Si O O Si O O O O Si O Si O O O Si Si O O Si O O O O O O O O Hf O O Hf O O O O Hf O O Hf Hf O Hf O O O Hf O Hf O O O O O Hf O Hf O O O Hf O O Hf O O Hf Hf O O Hf O O O O Hf Hf O O O O Hf O Hf O O Hf O O O Hf O O O Hf O Hf O O Hf O Ce O O O O Ce O O Ce O O Ce O Ce O Gd O Ce O O Gd O", "tags": "11100011111001000110111001011001110001011000001100101011000001110010000121212211121221122211111221212111221211112122221122111122221211222222112111111111111111111111111", "positions_angstrom": [[4.651, 10.468, 18.444], [1.497, 3.774, 16.62], [6.377, 7.403, 9.428], [1.159, 3.825, 6.246], [6.919, 7.622, 6.262], [6.469, 1.469, 6.484], [10.216, 4.219, 10.214], [1.412, 4.723, 13.688], [9.269, 9.786, 12.976], [7.571, 0.283, 11.42], [5.56, 8.591, 10.112], [8.874, 3.632, 6.572], [10.361, 4.846, 8.747], [4.6, 3.382, 12.759], [3.841, 4.795, 6.05], [1.033, 4.197, 7.833], [7.846, 0.888, 7.161], [7.103, 1.224, 10.138], [4.744, 9.962, 10.111], [4.77, 3.497, 5.651], [5.443, 4.357, 13.728], [9.972, 0.698, 10.566], [6.287, 7.665, 12.917], [8.081, 8.376, 7.146], [1.217, 0.791, 8.483], [1.529, 6.338, 13.955], [1.856, 8.238, 7.664], [6.073, 1.936, 15.537], [0.599, 10.416, 9.714], [8.982, 2.022, 6.865], [10.392, 9.069, 9.116], [7.04, 0.917, 14.747], [6.834, 6.369, 10.573], [2.538, 4.794, 17.444], [2.26, 1.358, 7.38], [3.602, 4.779, 7.649], [3.718, 9.927, 8.874], [9.13, 0.517, 11.951], [2.317, 4.683, 5.458], [7.506, 2.735, 10.527], [3.357, 3.264, 11.717], [7.567, 8.204, 8.705], [1.594, 2.268, 6.232], [10.159, 4.002, 5.62], [4.715, 6.122, 5.729], [6.066, 3.047, 6.534], [4.555, 1.43, 15.697], [5.528, 0.872, 9.981], [0.318, 7.854, 8.14], [0.245, 6.421, 8.913], [1.684, 10.049, 10.852], [8.157, 9.908, 6.605], [4.108, 9.943, 11.599], [4.162, 3.597, 8.592], [4.632, 5.543, 14.482], [7.048, 6.463, 12.187], [7.372, 3.883, 6.01], [3.384, 2.216, 8.193], [7.768, 0.681, 8.746], [3.17, 9.232, 7.497], [5.41, 7.195, 6.738], [3.853, 3.737, 10.208], [6.634, 4.97, 12.774], [2.667, 0.116, 12.029], [5.585, 6.609, 8.254], [2.811, 0.039, 6.604], [6.406, 5.551, 17.199], [9.612, 7.793, 7.019], [8.996, 4.578, 7.894], [4.389, 8.449, 6.806], [5.712, 3.369, 8.106], [8.64, 6.423, 12.452], [4.319, 0.048, 24.113], [1.865, 7.193, 18.792], [5.791, 0.049, 22.728], [3.274, 0.014, 20.277], [3.026, 8.805, 24.486], [8.311, 7.047, 22.534], [1.435, 2.25, 17.146], [7.185, 8.796, 20.87], [5.918, 8.872, 19.095], [8.314, 3.548, 22.535], [6.7, 2.158, 17.026], [4.319, 3.548, 24.116], [6.903, 5.301, 23.02], [1.897, 8.8, 20.848], [7.815, 7.203, 16.959], [5.786, 7.049, 22.726], [0.22, 1.798, 24.536], [0.219, 8.799, 24.539], [6.026, 1.851, 19.04], [7.127, 0.035, 18.988], [8.741, 3.364, 20.387], [7.196, 7.12, 19.009], [9.638, 5.27, 20.124], [3.066, 0.049, 22.528], [5.467, 8.797, 24.542], [3.31, 7.875, 15.915], [9.571, 3.548, 24.117], [5.097, 9.395, 14.532], [1.652, 5.303, 23.014], [9.714, 7.288, 18.4], [2.411, 9.902, 13.439], [4.523, 1.635, 20.403], [1.656, 1.8, 23.013], [0.535, 7.052, 22.724], [7.208, 5.4, 20.944], [6.906, 1.798, 23.022], [1.932, 10.344, 18.715], [9.794, 1.675, 20.743], [8.57, 0.018, 20.422], [0.721, 5.484, 18.83], [5.791, 3.549, 22.729], [4.592, 6.924, 18.755], [1.655, 8.801, 23.012], [0.54, 0.05, 22.723], [0.218, 5.3, 24.539], [5.464, 5.3, 24.542], [6.098, 8.419, 17.044], [5.947, 5.308, 19.336], [9.569, 7.049, 24.116], [8.317, 0.042, 22.536], [4.451, 5.377, 20.716], [6.218, 3.424, 14.839], [7.222, 1.84, 20.79], [0.599, 1.638, 18.959], [3.064, 3.551, 22.532], [9.574, 0.046, 24.115], [8.277, 5.301, 24.49], [8.28, 1.801, 24.491], [0.594, 8.808, 19.205], [3.024, 5.305, 24.485], [4.439, 8.815, 20.508], [4.813, 3.625, 18.763], [6.904, 8.799, 23.019], [3.059, 7.058, 22.53], [0.538, 3.551, 22.724], [3.027, 1.802, 24.485], [4.316, 7.05, 24.114], [5.468, 1.798, 24.542], [3.247, 7.065, 20.4], [1.933, 1.572, 20.734], [8.277, 8.798, 24.492], [8.574, 7.037, 20.458], [9.888, 10.411, 18.802], [8.886, 3.849, 11.805], [9.383, 2.698, 18.487], [0.107, 4.592, 17.036], [2.806, 1.73, 11.8], [1.855, 3.887, 15.034], [4.219, 6.151, 16.648], [7.254, 3.717, 19.024], [8.606, 5.744, 15.856], [3.2, 3.546, 20.262], [1.17, 3.589, 19.409], [1.86, 5.538, 20.784], [4.037, 9.943, 16.227], [9.737, 8.714, 20.702], [7.236, 9.48, 13.922], [3.701, 6.822, 11.801], [9.784, 6.688, 14.251], [9.254, 1.972, 12.663], [3.626, 7.785, 13.33], [8.441, 8.272, 15.343], [10.29, 4.549, 13.517], [8.239, 3.832, 16.976], [2.186, 4.195, 12.359]]}, "structure_after_r2SCAN": {"cell_angstrom": [10.5, 10.5, 30.0], "elements": "O Si Si Si O O O Si O O O Si Si O Si O Si Si Si O Si O O Si O O O Si Si O O O O O Si O O Si O O Si O O O O Si O O Si O O O O Si O Si O O O Si Si O O Si O O O O O O O O Hf O O Hf O O O O Hf O O Hf Hf O Hf O O O Hf O Hf O O O O O Hf O Hf O O O Hf O O Hf O O Hf Hf O O Hf O O O O Hf Hf O O O O Hf O Hf O O Hf O O O Hf O O O Hf O Hf O O Hf O Ce O O O O Ce O O Ce O O Ce O Ce O Gd O Ce O O Gd O", "tags": "11100011111001000110111001011001110001011000001100101011000001110010000121212211121221122211111221212111221211112122221122111122221211222222112111111111111111111111111", "positions_angstrom": [[4.664, 10.355, 17.873], [1.709, 3.788, 16.331], [6.358, 7.429, 9.406], [1.159, 3.825, 6.246], [6.919, 7.622, 6.262], [6.469, 1.469, 6.484], [10.261, 4.191, 10.205], [1.575, 4.828, 13.484], [9.266, 9.65, 12.923], [7.563, 0.244, 11.406], [5.585, 8.631, 10.132], [8.874, 3.632, 6.572], [10.361, 4.846, 8.747], [4.713, 3.376, 12.66], [3.841, 4.795, 6.05], [1.033, 4.197, 7.833], [7.846, 0.888, 7.161], [7.116, 1.207, 10.145], [4.745, 9.986, 10.099], [4.77, 3.497, 5.651], [5.579, 4.406, 13.529], [9.944, 0.693, 10.579], [6.449, 7.624, 12.924], [8.081, 8.376, 7.146], [1.217, 0.791, 8.483], [1.731, 6.444, 13.711], [1.856, 8.238, 7.664], [6.084, 1.988, 15.219], [0.575, 10.43, 9.712], [8.982, 2.022, 6.865], [10.392, 9.069, 9.116], [6.973, 1.029, 14.286], [6.82, 6.383, 10.518], [2.725, 4.746, 17.255], [2.26, 1.358, 7.38], [3.602, 4.779, 7.649], [3.718, 9.927, 8.874], [9.105, 0.438, 11.966], [2.317, 4.683, 5.458], [7.541, 2.706, 10.562], [3.455, 3.296, 11.635], [7.567, 8.204, 8.705], [1.594, 2.268, 6.232], [10.159, 4.002, 5.62], [4.715, 6.122, 5.729], [6.066, 3.047, 6.534], [4.534, 1.602, 15.356], [5.524, 0.897, 9.999], [0.318, 7.854, 8.14], [0.245, 6.421, 8.913], [1.645, 10.094, 10.897], [8.157, 9.908, 6.605], [4.057, 9.946, 11.579], [4.162, 3.597, 8.592], [4.73, 5.631, 14.168], [7.205, 6.477, 12.073], [7.372, 3.883, 6.01], [3.384, 2.216, 8.193], [7.768, 0.681, 8.746], [3.17, 9.232, 7.497], [5.41, 7.195, 6.738], [3.955, 3.772, 10.177], [6.821, 4.973, 12.648], [2.658, 0.208, 12.012], [5.585, 6.609, 8.254], [2.811, 0.039, 6.604], [6.451, 5.527, 16.78], [9.612, 7.793, 7.019], [8.996, 4.578, 7.894], [4.389, 8.449, 6.806], [5.712, 3.369, 8.106], [8.806, 6.452, 12.186], [4.463, 0.05, 23.611], [1.996, 7.192, 18.339], [5.936, 0.051, 22.226], [3.4, -0.022, 19.74], [3.171, 8.807, 23.984], [8.456, 7.049, 22.032], [1.651, 2.23, 16.779], [7.303, 8.802, 20.372], [6.017, 8.885, 18.542], [8.459, 3.55, 22.033], [6.809, 2.051, 16.664], [4.464, 3.55, 23.614], [7.048, 5.303, 22.518], [2.021, 8.813, 20.354], [7.997, 7.131, 16.604], [5.931, 7.051, 22.224], [0.364, 1.8, 24.034], [0.364, 8.802, 24.037], [6.193, 1.873, 18.62], [7.204, 0.034, 18.526], [8.927, 3.332, 19.913], [7.295, 7.096, 18.572], [9.736, 5.263, 19.728], [3.21, 0.051, 22.026], [5.611, 8.799, 24.039], [3.352, 8.001, 15.61], [9.715, 3.55, 23.614], [5.037, 9.522, 14.355], [1.797, 5.305, 22.512], [9.866, 7.208, 18.027], [2.426, 10.156, 13.509], [4.628, 1.566, 19.872], [1.801, 1.802, 22.511], [0.68, 7.054, 22.221], [7.3, 5.424, 20.478], [7.051, 1.8, 22.519], [2.018, 10.295, 18.163], [9.922, 1.63, 20.275], [8.666, -0.015, 19.94], [0.823, 5.489, 18.472], [5.935, 3.551, 22.227], [4.728, 6.955, 18.3], [1.8, 8.803, 22.51], [0.684, 0.052, 22.221], [0.362, 5.302, 24.037], [5.609, 5.302, 24.04], [6.361, 8.354, 16.513], [6.078, 5.287, 18.879], [9.713, 7.051, 23.614], [8.462, 0.044, 22.034], [4.532, 5.376, 20.191], [6.333, 3.533, 14.692], [7.374, 1.845, 20.323], [0.688, 1.588, 18.517], [3.208, 3.553, 22.03], [9.718, 0.048, 23.613], [8.422, 5.303, 23.988], [8.424, 1.803, 23.989], [0.698, 8.782, 18.755], [3.168, 5.307, 23.983], [4.565, 8.814, 20.0], [4.98, 3.594, 18.344], [7.049, 8.801, 22.517], [3.204, 7.06, 22.028], [0.683, 3.553, 22.222], [3.172, 1.804, 23.983], [4.46, 7.053, 23.612], [5.612, 1.8, 24.04], [3.376, 7.08, 19.93], [2.058, 1.522, 20.198], [8.422, 8.8, 23.99], [8.666, 7.035, 20.001], [9.986, 10.37, 18.347], [8.986, 3.766, 11.802], [9.491, 2.611, 18.003], [0.304, 4.597, 16.668], [2.861, 1.79, 11.726], [2.137, 3.99, 14.778], [4.315, 6.284, 16.272], [7.424, 3.735, 18.574], [8.723, 5.755, 15.405], [3.286, 3.526, 19.746], [1.164, 3.554, 19.04], [1.978, 5.541, 20.307], [3.535, 10.251, 15.74], [9.851, 8.701, 20.24], [7.222, 9.425, 14.092], [3.788, 6.852, 11.482], [9.987, 6.911, 13.912], [9.288, 1.877, 12.726], [3.826, 7.805, 13.013], [8.802, 8.354, 15.238], [10.467, 4.62, 13.347], [8.377, 3.791, 16.483], [2.314, 4.295, 12.16]]}, "run_times": ["melt and quench of 2 cells with the learned potential PET-MAD, 64 runs (167 atoms): 2,707 to 6,148 s each on 4 vCPUs (AMD EPYC, Intel Xeon).", "r²SCAN relaxation in VASP, 127 runs (167 atoms): 1,610 to 22,745 s each on 16 vCPUs (AMD EPYC, Intel Xeon).", "HSE06 single point in VASP, 4 runs (167 atoms): 1,684 to 2,945 s each on 16 vCPUs (AMD EPYC, Intel Xeon).", "r²SCAN relaxation in VASP, with no result as it passed its time limit: 24,004 s on 16 vCPUs (Intel Xeon)."]}